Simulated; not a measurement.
{"material": "amorphous Hf₀.₉Si₀.₁O₂ on Si", "family": "amorphous insulators on silicon, germanium and other cubic channels", "design": {"channel": "Si", "host": "Hf", "guest": "Si", "share": 0.1, "nitrogen": 0}, "what": "one cell of amorphous Hf₀.₉Si₀.₁O₂", "formula": "Hf30O66Si3", "method": "Quenched from the melt with the learned potential PET-MAD, which also gave the vibrations, and relaxed with its cell in r²SCAN (our DFT code). The gap with vibrations is from one snapshot, so its difference from the gap at rest is noisy. A gap is at Γ. It passes over one filled level for every 20 anions, and up to as many empty ones that are spread over fewer than ten atoms. The optical permittivity is from r²SCAN in VASP.", "check_against_measurements": {"summary": "This method failed its check, against internal photoemission from one group on 12 channels and photoemission from seven groups on silicon. Between channels, a change in the insulator's conduction edge over the channel's valence edge was 0.68 eV off (root mean square), where 0.5 was allowed and predicting no change gives 0.70. A change of insulator was 0.69 eV off for electrons, against 0.64, and 0.87 for holes, against 0.92. Without silica, both were about twice as far off as predicting no change. Against internal photoemission, the conduction edges of insulators other than silica lay 0.5 eV too low on silicon, on average, and 0.5 eV too high on germanium. Barriers for holes were 0.7 eV too high on average, and Al₂O₃'s and HfO₂'s on silicon 0.9 to 2.3 eV too high. Nine of the alloy channels weren't compared, SiGe among them. The channel's gap, which the barrier for electrons subtracts, is unchecked, as are the density, the permittivity and the bonds.", "properties": {}}, "caveats": ["By our own rule, a cell is partly crystallised if its cations' strongest Bragg peak is over half a perfect crystal's. Glassy ones have 0.15 to 0.4 of it, and some lie between.", "The hybrid's gaps of these glasses can miss those of real films by about 2 eV either way. Silica's is 9.9 eV against a measured 8.9 (Afanas'ev and Stesmans, 2000)."], "quench_ps": 13.8, "partly_crystallised": false, "density_g_cm3": 8.348, "optical_permittivity_zz": 3.948, "gap_ev": {"r2scan": 4.609, "hse06": 5.704, "dielectric_dependent_pbe0": 6.496, "dielectric_dependent_pbe0_with_vibrations": 6.187}, "cations": {"Hf": {"anions_around": 6.267, "median_bond_angstrom": 2.102}, "Si": {"anions_around": 4.0, "median_bond_angstrom": 1.627}}, "largest_force_left_ev_angstrom": 0.03, "structure_from_learned_potential": {"lattice_angstrom": [[10.911, 0.0, 0.0], [0.0, 10.911, 0.0], [0.0, 0.0, 10.911]], "sites_fractional": [["O", 0.0044, 0.3709, 0.5989], ["Hf", 0.0369, 0.9282, 0.9665], ["O", 0.7978, 0.6134, 0.0636], ["O", 0.0497, 0.4332, 0.3706], ["Hf", 0.7557, 0.6799, 0.531], ["Si", 0.9271, 0.6488, 0.1295], ["O", 0.0655, 0.0856, 0.8486], ["Hf", 0.2224, 0.6878, 0.8307], ["O", 0.892, 0.8128, 0.4932], ["O", 0.9061, 0.7052, 0.2634], ["Hf", 0.0664, 0.2602, 0.4651], ["O", 0.1131, 0.7185, 0.5116], ["O", 0.2091, 0.548, 0.9572], ["O", 0.1362, 0.0395, 0.0817], ["O", 0.9831, 0.3692, 0.8333], ["Hf", 0.757, 0.1716, 0.5655], ["Hf", 0.1961, 0.0759, 0.7157], ["Hf", 0.0172, 0.8154, 0.3561], ["O", 0.8404, 0.2047, 0.7296], ["Hf", 0.2882, 0.1614, 0.0134], ["O", 0.1174, 0.2795, 0.0214], ["O", 0.3335, 0.067, 0.8636], ["O", 0.3353, 0.3419, 0.9464], ["Hf", 0.0853, 0.3757, 0.1931], ["O", 0.1563, 0.1344, 0.5527], ["O", 0.1805, 0.9344, 0.3901], ["O", 0.4607, 0.2278, 0.7229], ["O", 0.681, 0.3741, 0.821], ["O", 0.6226, 0.8065, 0.4508], ["O", 0.7203, 0.3554, 0.5745], ["O", 0.9966, 0.2141, 0.2594], ["O", 0.4847, 0.2677, 0.309], ["Hf", 0.7333, 0.4629, 0.9743], ["O", 0.9668, 0.7578, 0.03], ["O", 0.6357, 0.6576, 0.8914], ["O", 0.7179, 0.8603, 0.9724], ["O", 0.0557, 0.6647, 0.7601], ["O", 0.4888, 0.4963, 0.3057], ["O", 0.9146, 0.1538, 0.4808], ["Si", 0.2731, 0.6735, 0.3019], ["Hf", 0.5431, 0.79, 0.0052], ["Hf", 0.9243, 0.2056, 0.8981], ["Hf", 0.4888, 0.0252, 0.7508], ["O", 0.5946, 0.7231, 0.1653], ["O", 0.6105, 0.0305, 0.5945], ["O", 0.1488, 0.7312, 0.2545], ["Hf", 0.5032, 0.1109, 0.2171], ["O", 0.0057, 0.522, 0.1275], ["Hf", 0.3531, 0.3685, 0.6601], ["Hf", 0.1033, 0.524, 0.5343], ["O", 0.3351, 0.7243, 0.6809], ["O", 0.2058, 0.24, 0.3212], ["O", 0.2099, 0.4994, 0.7068], ["O", 0.4625, 0.3861, 0.5124], ["O", 0.6062, 0.618, 0.6164], ["O", 0.8767, 0.0539, 0.0], ["O", 0.6869, 0.5689, 0.3904], ["Hf", 0.9797, 0.793, 0.6608], ["Hf", 0.5241, 0.2988, 0.8836], ["O", 0.7931, 0.7525, 0.701], ["O", 0.4788, 0.195, 0.0422], ["O", 0.2204, 0.2624, 0.7521], ["Hf", 0.6156, 0.3927, 0.4108], ["O", 0.529, 0.9596, 0.0752], ["O", 0.723, 0.2456, 0.3768], ["O", 0.9325, 0.8746, 0.8229], ["O", 0.2675, 0.4206, 0.18], ["Hf", 0.8503, 0.4207, 0.6992], ["Si", 0.6165, 0.9565, 0.4572], ["O", 0.5112, 0.0006, 0.3658], ["O", 0.3656, 0.6499, 0.187], ["O", 0.5489, 0.4451, 0.0198], ["O", 0.3239, 0.087, 0.1851], ["O", 0.5153, 0.8565, 0.8118], ["Hf", 0.506, 0.6554, 0.7554], ["O", 0.7498, 0.0118, 0.424], ["Hf", 0.8396, 0.1167, 0.2977], ["O", 0.8377, 0.5462, 0.8375], ["Hf", 0.5375, 0.6738, 0.3212], ["O", 0.8186, 0.307, 0.0174], ["O", 0.9028, 0.5704, 0.5769], ["O", 0.3674, 0.7563, 0.3927], ["O", 0.3517, 0.9841, 0.6286], ["O", 0.2532, 0.5554, 0.3922], ["Hf", 0.3737, 0.5142, 0.0496], ["Hf", 0.3377, 0.3816, 0.3569], ["Hf", 0.8195, 0.7274, 0.8857], ["Hf", 0.6906, 0.036, 0.0076], ["O", 0.1846, 0.8439, 0.906], ["Hf", 0.2664, 0.8451, 0.5395], ["O", 0.4496, 0.4768, 0.7759], ["O", 0.1262, 0.9083, 0.6524], ["O", 0.6178, 0.1175, 0.8609], ["O", 0.4025, 0.673, 0.9387], ["O", 0.9723, 0.9768, 0.2736], ["Hf", 0.1586, 0.3944, 0.8646], ["O", 0.6964, 0.1017, 0.1804], ["Hf", 0.1499, 0.0669, 0.2624], ["O", 0.2289, 0.3695, 0.515]]}, "structure_after_r2scan": {"lattice_angstrom": [[10.934, 0.191, 0.037], [0.191, 10.868, 0.011], [0.037, 0.011, 10.876]], "sites_fractional": [["O", 0.0063, 0.3679, 0.6023], ["Hf", 0.034, 0.9304, 0.9703], ["O", 0.8057, 0.6118, 0.0615], ["O", 0.0488, 0.4332, 0.3739], ["Hf", 0.7595, 0.683, 0.5297], ["Si", 0.93, 0.6514, 0.1305], ["O", 0.0583, 0.0907, 0.8525], ["Hf", 0.2189, 0.6857, 0.8281], ["O", 0.8907, 0.8185, 0.4947], ["O", 0.9062, 0.7097, 0.2646], ["Hf", 0.0668, 0.2571, 0.468], ["O", 0.1112, 0.7206, 0.5169], ["O", 0.2062, 0.5485, 0.9562], ["O", 0.1417, 0.0377, 0.078], ["O", 0.9781, 0.3575, 0.8357], ["Hf", 0.7587, 0.1689, 0.5559], ["Hf", 0.1947, 0.0747, 0.7238], ["Hf", 0.0153, 0.8203, 0.3561], ["O", 0.839, 0.196, 0.7182], ["Hf", 0.292, 0.1629, 0.0128], ["O", 0.1309, 0.2833, 0.0288], ["O", 0.3364, 0.0641, 0.8632], ["O", 0.3382, 0.3435, 0.9422], ["Hf", 0.0911, 0.3756, 0.1963], ["O", 0.159, 0.1347, 0.56], ["O", 0.1754, 0.9374, 0.3912], ["O", 0.4615, 0.225, 0.7251], ["O", 0.6888, 0.3659, 0.824], ["O", 0.6254, 0.8089, 0.4478], ["O", 0.7199, 0.3544, 0.5737], ["O", 0.0004, 0.2143, 0.2546], ["O", 0.4886, 0.2688, 0.3107], ["Hf", 0.7297, 0.4678, 0.9743], ["O", 0.9681, 0.76, 0.0312], ["O", 0.637, 0.6517, 0.892], ["O", 0.7155, 0.8524, 0.9727], ["O", 0.0447, 0.6717, 0.7704], ["O", 0.4868, 0.5002, 0.3151], ["O", 0.9179, 0.149, 0.4717], ["Si", 0.2736, 0.6732, 0.3017], ["Hf", 0.54, 0.7855, 0.0042], ["Hf", 0.9038, 0.2009, 0.8915], ["Hf", 0.4904, 0.0232, 0.7476], ["O", 0.5944, 0.7144, 0.1625], ["O", 0.6131, 0.0298, 0.5913], ["O", 0.1489, 0.7354, 0.2555], ["Hf", 0.5024, 0.1123, 0.2185], ["O", 0.0152, 0.5264, 0.1302], ["Hf", 0.3517, 0.3682, 0.6641], ["Hf", 0.1004, 0.5241, 0.5327], ["O", 0.3347, 0.7222, 0.6798], ["O", 0.2061, 0.2411, 0.3239], ["O", 0.2042, 0.5019, 0.7106], ["O", 0.4624, 0.3832, 0.5168], ["O", 0.615, 0.6177, 0.6189], ["O", 0.8709, 0.0539, 0.0066], ["O", 0.6885, 0.5702, 0.3909], ["Hf", 0.9783, 0.8028, 0.663], ["Hf", 0.5281, 0.297, 0.8832], ["O", 0.7947, 0.7562, 0.7006], ["O", 0.4819, 0.1928, 0.0403], ["O", 0.2194, 0.2617, 0.7572], ["Hf", 0.6164, 0.397, 0.4141], ["O", 0.5261, 0.955, 0.0781], ["O", 0.7302, 0.2544, 0.3688], ["O", 0.9269, 0.8836, 0.8256], ["O", 0.2726, 0.4204, 0.1829], ["Hf", 0.849, 0.4185, 0.6961], ["Si", 0.6186, 0.9593, 0.4532], ["O", 0.5076, 0.0022, 0.367], ["O", 0.3645, 0.6491, 0.1848], ["O", 0.5472, 0.4439, 0.0184], ["O", 0.3243, 0.0915, 0.185], ["O", 0.5159, 0.8533, 0.8104], ["Hf", 0.5072, 0.6538, 0.7551], ["O", 0.7478, 0.0173, 0.4137], ["Hf", 0.8415, 0.1213, 0.2855], ["O", 0.8363, 0.5432, 0.8326], ["Hf", 0.5387, 0.6746, 0.3215], ["O", 0.8186, 0.312, 0.0242], ["O", 0.9043, 0.5684, 0.5745], ["O", 0.3653, 0.7545, 0.3929], ["O", 0.3527, 0.9807, 0.6298], ["O", 0.2502, 0.556, 0.3928], ["Hf", 0.3699, 0.5132, 0.0467], ["Hf", 0.339, 0.3803, 0.3613], ["Hf", 0.8258, 0.7256, 0.8832], ["Hf", 0.6854, 0.0273, 0.0095], ["O", 0.181, 0.8467, 0.8995], ["Hf", 0.2643, 0.8467, 0.5405], ["O", 0.4522, 0.4763, 0.7732], ["O", 0.125, 0.9124, 0.6544], ["O", 0.6223, 0.1117, 0.8595], ["O", 0.3997, 0.673, 0.9364], ["O", 0.9731, 0.9773, 0.2632], ["Hf", 0.151, 0.3926, 0.8683], ["O", 0.6915, 0.0998, 0.1797], ["Hf", 0.1502, 0.0684, 0.2581], ["O", 0.2297, 0.3681, 0.5185]]}, "run_times": ["r²SCAN and HSE06 on the channel's crystal in our DFT code (8 atoms): 26 s on 16 vCPUs (Intel Xeon).", "melt, quench and vibrations of the glass with PET-MAD, 6 runs (99 atoms): 1,576 to 2,757 s each on 4 vCPUs (AMD EPYC).", "r²SCAN relaxation of the glass in our DFT code, 6 runs (99 atoms): 158 to 299 s each on 16 vCPUs (AMD EPYC, Intel Xeon).", "levels of the glass in our DFT code, once with HSE06 and twice with dielectric-dependent PBE0, 6 runs (99 atoms): 419 to 753 s each on 16 vCPUs (AMD EPYC, Intel Xeon).", "melt and quench of the insulator on the channel with PET-MAD, 10 runs (218 atoms): 436 to 1,356 s each on 16 vCPUs (AMD EPYC, Intel Xeon).", "r²SCAN relaxation of the stack in our DFT code, 10 runs (218 atoms): 200 to 692 s each on 16 vCPUs (AMD EPYC, Intel Xeon)."]}